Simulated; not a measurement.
{"formula": "MnRe2O8", "space_group": "C2/m", "property": "infrared spectrum", "method": {"name": "r²SCAN+U+rVV10 (U = 1.7 eV on Mn), from the harmonic vibrations at Γ and the Born charges, with those charges from Berry phases, and with the electronic permittivity in HSE06", "program": "dft", "known_error": "In our tests of r²SCAN on 200 measured infrared and Raman lines of 41 crystals, half of the frequencies were within 1.6% and nine in ten within 7%, soft ones worst, but no intensity was compared with a measurement; none of those tests was on a magnet."}, "notes": ["In our tests HSE06's electronic permittivity was 5% below the measured one in MnO, and 7 to 25% below PBEsol+U's in four oxides.", "By symmetry, the optical modes are 9Ag + 6Bg, seen in Raman spectra alone; and 6Au + 9Bu, seen in infrared spectra alone.", "Only a few kinds of bond are examined in naming a mode's motion, so it may also stretch others.", "The lines are at their harmonic, transverse frequencies. Stability away from Γ wasn't calculated. Intensities are areas, averaged over directions and for a mole of the formula as it's written. A relative one has the largest as 100, and is null where symmetry forbids the line. Brackets give the direction of the field that is absorbed. Only the main shares of the kinetic energy are given.", "The values leave out spin–orbit coupling.", "The remaining notes are on the crystal's structure and ground state.", "In our tests on oxides, the gap in r²SCAN with a U missed measured ones by 0.5 eV on average, and was about as often too wide as too narrow.", "r²SCAN+U+rVV10 can choose the wrong magnetic order, or give one to a crystal that really has none."], "caution": "Some of these results are doubtful; see the notes after them.", "structure": {"cell": {"a": 9.954, "b": 5.946, "c": 5.4, "beta": 92.5}, "sites": [["Mn", "2a", 0, 0, 0], ["Re", "4i", 0.3304, 0, 0.3092], ["O", "4i", 0.1561, 0, 0.2853], ["O", "4i", 0.3743, 0, 0.6193], ["O", "8j", 0.1123, 0.2569, 0.8289]], "relaxed_in": "r²SCAN+U+rVV10 (U = 1.7 eV on Mn)", "starting_structure": "a calculated one from the Materials Project"}, "values": {"infrared_active_lines": 15, "strongest_line_cm-1": 925, "its_intensity_km_per_mol": 1603, "total_intensity_km_per_mol": 4870, "highest_polar_longitudinal_frequency_cm-1": 1019, "lines": [{"frequency_cm-1": 59, "symmetry": "Bg", "relative_intensity": null, "raman_active": true, "kinetic_energy": "O 64%, Re 36%"}, {"frequency_cm-1": 72, "symmetry": "Ag", "relative_intensity": null, "raman_active": true, "kinetic_energy": "Re 78%, O 22%", "motion": "shifts ReO₄ groups"}, {"frequency_cm-1": 105, "symmetry": "Ag", "relative_intensity": null, "raman_active": true, "kinetic_energy": "Re 75%, O 25%", "motion": "shifts ReO₄ groups"}, {"frequency_cm-1": 122, "symmetry": "Au (∥ b)", "relative_intensity": 0, "raman_active": false, "kinetic_energy": "O 100%", "motion": "turns ReO₄ groups"}, {"frequency_cm-1": 122, "symmetry": "Bg", "relative_intensity": null, "raman_active": true, "kinetic_energy": "O 89%", "motion": "turns ReO₄ groups"}, {"frequency_cm-1": 131, "symmetry": "Bg", "relative_intensity": null, "raman_active": true, "kinetic_energy": "O 69%, Re 31%", "motion": "turns ReO₄ groups"}, {"frequency_cm-1": 134, "symmetry": "Bu (⊥ b)", "relative_intensity": 0, "raman_active": false, "kinetic_energy": "O 70%, Mn 26%", "motion": "turns ReO₄ groups"}, {"frequency_cm-1": 149, "symmetry": "Au (∥ b)", "relative_intensity": 2, "raman_active": false, "kinetic_energy": "O 84%", "motion": "turns ReO₄ groups"}, {"frequency_cm-1": 152, "symmetry": "Ag", "relative_intensity": null, "raman_active": true, "kinetic_energy": "O 90%", "motion": "turns ReO₄ groups"}, {"frequency_cm-1": 192, "symmetry": "Bu (⊥ b)", "relative_intensity": 8, "raman_active": false, "kinetic_energy": "Mn 64%, O 25%"}, {"frequency_cm-1": 207, "symmetry": "Au (∥ b)", "relative_intensity": 15, "raman_active": false, "kinetic_energy": "Mn 73%, O 24%"}, {"frequency_cm-1": 210, "symmetry": "Bu (⊥ b)", "relative_intensity": 15, "raman_active": false, "kinetic_energy": "Mn 81%"}, {"frequency_cm-1": 292, "symmetry": "Bu (⊥ b)", "relative_intensity": 7, "raman_active": false, "kinetic_energy": "O 85%", "motion": "bends ReO₄ groups"}, {"frequency_cm-1": 306, "symmetry": "Bu (⊥ b)", "relative_intensity": 7, "raman_active": false, "kinetic_energy": "O 90%", "motion": "bends ReO₄ groups"}, {"frequency_cm-1": 321, "symmetry": "Au (∥ b)", "relative_intensity": 1, "raman_active": false, "kinetic_energy": "O 80%, Re 18%", "motion": "bends ReO₄ groups"}, {"frequency_cm-1": 322, "symmetry": "Ag", "relative_intensity": null, "raman_active": true, "kinetic_energy": "O 96%", "motion": "bends ReO₄ groups"}, {"frequency_cm-1": 327, "symmetry": "Bg", "relative_intensity": null, "raman_active": true, "kinetic_energy": "O 97%", "motion": "bends ReO₄ groups"}, {"frequency_cm-1": 350, "symmetry": "Bg", "relative_intensity": null, "raman_active": true, "kinetic_energy": "O 93%", "motion": "bends ReO₄ groups"}, {"frequency_cm-1": 350, "symmetry": "Au (∥ b)", "relative_intensity": 0, "raman_active": false, "kinetic_energy": "O 100%", "motion": "bends ReO₄ groups"}, {"frequency_cm-1": 350, "symmetry": "Ag", "relative_intensity": null, "raman_active": true, "kinetic_energy": "O 95%", "motion": "bends ReO₄ groups"}, {"frequency_cm-1": 374, "symmetry": "Bu (⊥ b)", "relative_intensity": 2, "raman_active": false, "kinetic_energy": "O 91%", "motion": "bends ReO₄ groups"}, {"frequency_cm-1": 385, "symmetry": "Ag", "relative_intensity": null, "raman_active": true, "kinetic_energy": "O 95%", "motion": "bends ReO₄ groups"}, {"frequency_cm-1": 894, "symmetry": "Ag", "relative_intensity": null, "raman_active": true, "kinetic_energy": "O 89%", "motion": "stretches Re–O antisymmetrically"}, {"frequency_cm-1": 903, "symmetry": "Bg", "relative_intensity": null, "raman_active": true, "kinetic_energy": "O 88%", "motion": "stretches Re–O antisymmetrically"}, {"frequency_cm-1": 918, "symmetry": "Bu (⊥ b)", "relative_intensity": 81, "raman_active": false, "kinetic_energy": "O 89%", "motion": "stretches Re–O antisymmetrically"}, {"frequency_cm-1": 925, "symmetry": "Au (∥ b)", "relative_intensity": 100, "raman_active": false, "kinetic_energy": "O 89%", "motion": "stretches Re–O antisymmetrically"}, {"frequency_cm-1": 948, "symmetry": "Bu (⊥ b)", "relative_intensity": 62, "raman_active": false, "kinetic_energy": "O 90%", "motion": "stretches Re–O antisymmetrically"}, {"frequency_cm-1": 953, "symmetry": "Ag", "relative_intensity": null, "raman_active": true, "kinetic_energy": "O 89%", "motion": "stretches Re–O antisymmetrically"}, {"frequency_cm-1": 1011, "symmetry": "Ag", "relative_intensity": null, "raman_active": true, "kinetic_energy": "O 100%", "motion": "stretches Re–O symmetrically"}, {"frequency_cm-1": 1015, "symmetry": "Bu (⊥ b)", "relative_intensity": 2, "raman_active": false, "kinetic_energy": "O 99%", "motion": "stretches Re–O symmetrically"}]}, "ground_state": {"method": "r²SCAN+U+rVV10", "program": "dft", "energy_above_hull_meV_per_atom": 0, "magnetic_order": "antiferromagnetic"}, "notes_on_the_results": {"notes": ["The second strongest line, at 918 cm⁻¹, is 81% as strong as the strongest, so a small error could make them change places.", "The Born charges, as means over directions and each element's atoms, are 3.09 for Mn, 3.66 for Re and −1.30 for O. A line's dipole needn't follow from the mean Born charges, since their principal values run from −2.91 to −0.39 for O.", "The remaining notes are on the crystal's structure and ground state.", "The crystal's relaxation began in space group P-3 with 11 atoms in the primitive cell, and didn't keep that symmetry.", "An estimate puts this formula's other structure higher. It rests on a stored DFT result in the DFT code's r²SCAN+U+rVV10."]}, "run_times": {"this_property": ["r²SCAN+U+rVV10 finite-difference Γ-point phonons with their ground state (22 atoms, 45 k-points, spin-polarised): 6.3 min on 16 vCPUs (AMD EPYC).", "r²SCAN+U+rVV10 single point with Berry-phase polarisation, 21 runs (22 atoms, 5×5×5 k-mesh, spin-polarised): 18 to 48 s each on 16 vCPUs (AMD EPYC), summing to 13 min.", "HSE06 single point (22 atoms, 18 k-points, spin-polarised): 35 s on 16 vCPUs (AMD EPYC).", "HSE06 DFPT permittivity and Born charges with their ground state (22 atoms, 18 k-points, further k-points of its own for the field's response, spin-polarised): 3.4 min on 32 vCPUs (AMD EPYC).", "Together these used 7.1 vCPU-hours."]}}